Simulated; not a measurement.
{"material": "amorphous La₀.₇Ta₀.₃O₁.₈ on InP", "family": "amorphous insulators on silicon, germanium and other cubic channels", "design": {"channel": "InP", "host": "La", "guest": "Ta", "share": 0.3, "nitrogen": 0}, "what": "band alignment of amorphous La₀.₇Ta₀.₃O₁.₈ and InP(001), as the mean of 10 stacks", "method": "A stack is periodic, with two abrupt interfaces on InP(001), and has no native oxide, interlayer, hydrogen or fixed charge. Both of the channel's faces end in In. The insulator has just enough extra anions to take the electrons of the faces' cut bonds. The insulator was melted and quenched between the faces by the learned potential PET-MAD, with every mass set to 25 u, under restraints that keep the channel whole, its back bonds free of anions, the anions apart and the film unpolarised. Then r²SCAN relaxed it for up to about eight steps at one k-point, with the channel's inner planes held, and lined up the two sides by the potentials at their atoms. The insulator's edges are medians over 6 cells of the glass alone, which PET-MAD quenched and r²SCAN relaxed. They are from PBE0 with 1/ε∞ of exact exchange, in one snapshot of PET-MAD's zero-point and 300 K vibrations. The channel's edges are HSE06's at r²SCAN's lattice, with the valence edge raised as spin–orbit coupling raises r²SCAN's. The code is our DFT code, but for the channel's lattice and spin–orbit shift and the glass's ε∞, which are VASP's. The optical permittivity is from r²SCAN in VASP.", "check_against_measurements": {"summary": "This method failed its check, against internal photoemission from one group on 12 channels and photoemission from seven groups on silicon. Between channels, a change in the insulator's conduction edge over the channel's valence edge was 0.68 eV off (root mean square), where 0.5 was allowed and predicting no change gives 0.70. A change of insulator was 0.69 eV off for electrons, against 0.64, and 0.87 for holes, against 0.92. Without silica, both were about twice as far off as predicting no change. Against internal photoemission, the conduction edges of insulators other than silica lay 0.5 eV too low on silicon, on average, and 0.5 eV too high on germanium. Barriers for holes were 0.7 eV too high on average, and Al₂O₃'s and HfO₂'s on silicon 0.9 to 2.3 eV too high. Nine of the alloy channels weren't compared, SiGe among them. The channel's gap, which the barrier for electrons subtracts, is unchecked, as are the density, the permittivity and the bonds.", "properties": {}}, "caveats": ["The potential feels no long-range field, and it sets where the ions near the interface end up, and so the interface's dipole. Melting eight pairs again in r²SCAN moved their mean barriers by up to 0.7 eV, and the standard errors leave that out.", "A stack has a gap if r²SCAN gives it over 0.3 eV at its one k-point. The others are averaged in, and the mean is unsound if they are the majority.", "By our own rule, a cell is partly crystallised if its cations' strongest Bragg peak is over half a perfect crystal's. Glassy ones have 0.15 to 0.4 of it, and some lie between.", "The hybrid's gaps of these glasses can miss those of real films by about 2 eV either way. Silica's is 9.9 eV against a measured 8.9 (Afanas'ev and Stesmans, 2000)."], "percent_of_stacks_with_a_gap": 100.0, "channel_gap_ev": 1.329, "values": {"electron_barrier_ev": 2.581, "hole_barrier_ev": 1.76, "insulator_gap_ev": 5.67, "density_g_cm3": 6.672, "optical_permittivity": 4.055}, "standard_errors_of_sampling": {"electron_barrier_ev": 0.126, "hole_barrier_ev": 0.11, "insulator_gap_ev": 0.102, "density_g_cm3": 0.039, "optical_permittivity": 0.033}, "standard_deviation_between_stacks_ev": 0.322, "with_the_glass_edges_from": {"r2scan": {"electron_barrier_ev": 2.059, "hole_barrier_ev": 0.863}, "hse06": {"electron_barrier_ev": 2.449, "hole_barrier_ev": 1.52}, "dielectric_dependent_pbe0_at_rest": {"electron_barrier_ev": 2.789, "hole_barrier_ev": 1.906}}, "partly_crystallised_but_counted_with_the_rest": {"stacks": "0 of 10", "cells_of_the_glass": "0 of 6"}, "definitions": "The barrier for holes is the channel's valence edge less the insulator's, and that for electrons is the insulator's conduction edge less the channel's. By our own rule, the glass's valence edge passes over one filled level for every 20 anions, which in oxides usually puts it 0.2 to 0.7 eV under the highest, and with nitrogen can put it further. Its conduction edge passes over up to as many empty levels that are spread over fewer than ten atoms.", "run_times": ["r²SCAN and HSE06 on the channel's crystal in our DFT code (8 atoms): 28 s on 16 vCPUs (AMD EPYC).", "melt, quench and vibrations of the glass with PET-MAD, 6 runs (95 atoms): 2,157 to 3,503 s each on 4 vCPUs (AMD EPYC).", "r²SCAN relaxation of the glass in our DFT code, 6 runs (95 atoms): 153 to 1,189 s each on 16 vCPUs (AMD EPYC, Intel Xeon).", "levels of the glass in our DFT code, once with HSE06 and twice with dielectric-dependent PBE0, 6 runs (95 atoms): 379 to 467 s each on 16 vCPUs (AMD EPYC, Intel Xeon).", "melt and quench of the insulator on the channel with PET-MAD, 10 runs (229 atoms): 446 to 1,951 s each on 16 vCPUs (AMD EPYC, Intel Xeon).", "r²SCAN relaxation of the stack in our DFT code, 10 runs (229 atoms): 305 to 992 s each on 16 vCPUs (AMD EPYC, Intel Xeon)."]}